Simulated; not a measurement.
{"formula": "BaNiGa6", "space_group": "P4/mmm", "property": "electric field gradients and quadrupole couplings", "method": {"name": "r²SCAN", "program": "our DFT code", "known_error": "In our tests on 74 crystals, 83 quadrupole couplings of various elements lay typically 10% from the measured ones, and within 25% four times in five, though small ones can be far off."}, "notes": ["The gradients are for atoms at rest. Vzz is the tensor's principal value of largest size. A coupling is the size of eQVzz/h, for the isotope's tabulated quadrupole moment Q (Stone, IAEA, INDC(NDS)-0833, 2021). A site's number counts its element's sites in the structure's order.", "The gradient at Ni is less sure than the known error says. In our repeats of gradients over 0.3 × 10²¹ V/m² that passed our other checks, our DFT code's and VASP's sizes differed by over a quarter at 17 of 48 sites of Ni and 12 of 44 of Ir, against 4% of all others."], "caution": "Some of these results are doubtful; see the notes after them.", "structure": {"cell": {"a": 4.354, "c": 8.075}, "sites": [["Ba", "1a", 0, 0, 0], ["Ni", "1b", 0, 0, 0.5], ["Ga", "2h", 0.5, 0.5, 0.1597], ["Ga", "4i", 0, 0.5, 0.3417]], "relaxed_in": "r²SCAN", "starting_structure": "a calculated one from the Open Quantum Materials Database"}, "values": {"sites": {"Ba": {"Vzz_1e21_V_per_m2": 2.84, "asymmetry": 0.0, "isotope": "137Ba", "quadrupole_coupling_size_MHz": 16.2, "highest_NQR_line_MHz": 8.1}, "Ni": {"Vzz_1e21_V_per_m2": -2.24, "asymmetry": 0.0, "isotope": "61Ni", "quadrupole_coupling_size_MHz": 8.77, "highest_NQR_line_MHz": 4.39}, "Ga1": {"Vzz_1e21_V_per_m2": -0.9, "asymmetry": 0.0, "Vzz_axis": "along c (towards a neighbouring Ga)", "isotope": "69Ga", "quadrupole_coupling_size_MHz": 3.73, "highest_NQR_line_MHz": 1.87}, "Ga2": {"Vzz_1e21_V_per_m2": 6.81, "asymmetry": 0.4, "Vzz_axis": "at right angles to c", "isotope": "69Ga", "quadrupole_coupling_size_MHz": 28.2, "highest_NQR_line_MHz": 14.5}}}, "ground_state": {"method": "r²SCAN", "program": "our DFT code", "energy_above_hull_meV_per_atom": 44, "magnetic_order": "none"}, "notes_on_the_results": {"notes": ["By Löwdin's projections, Ga1's p orbital along the axis of Vzz holds 0.73 electrons, and the two across it 0.71 each on average; Ga2's p orbital along the axis of Vzz holds 0.58 electrons, and the two across it 0.74 each on average. These counts move charge from anions to cations, so they compare only between sites with like neighbours, and to about 0.03 electron. In our tests an imbalance of under 0.2 electron followed the gradient poorly.", "At Ba and Ni, a coarser mesh of k-points may change the gradient by up to a quarter, or by 0.04 × 10²¹ V/m² where it is small."]}, "run_times": {"this_property": ["Our DFT code, r²SCAN single point with electric field gradients (8 atoms, 2,560 k-points): 17 s on 16 vCPUs (AMD EPYC).", "Our DFT code, r²SCAN single point with electric field gradients (8 atoms, 1,210 k-points): 32 s on 4 vCPUs (AMD EPYC).", "Our DFT code, r²SCAN single point (8 atoms, 576 k-points): 23 s on 4 vCPUs (AMD EPYC).", "Together these used 8.2 vCPU-minutes."]}}